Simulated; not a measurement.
{"material": "Fm-3m LaS(100) on Pnma Ru₄Si₃(001)", "family": "joints between two conductors", "design": {"substrate": "Ru4Si3", "film": "LaS", "fit": 1}, "method": "One abrupt interface between two stoichiometric slabs in vacuum, at 0 K, with the film strained to the substrate. Indices are on the axes of each space group's standard setting. Each crystal was relaxed beforehand in r²SCAN+rVV10 in VASP. The learned potential PET-MAD ranked its faces and endings, and with D3 chose the arrangement, and but for magnetic metals and some other magnets set the film's thinning and inner displacements and each slab's far face, which DFT holds as they are. r²SCAN+rVV10 in our DFT code (PAW, 480 eV, dipole correction) relaxed up to 6 Å on each side of the interface, and the same atoms of each slab alone, for up to three pairs of endings. The values are those of the pair with the highest work of separation less the cost of its two cuts, which is the potential's less what the bare slabs gain in DFT.", "check_against_measurements": {"summary": "The works were compared with published values for 30 pairs. The 6 pairs of solid elements, whose values rest on estimated surface energies, were 0.27 J/m² off (root mean square), but the 24 of a metal on a carbide, nitride or boride, mostly measured as liquid drops and then raised by 28% (the median by which the solid metals' calculated surface energies exceed their liquids' measured surface tensions), were 1.3 J/m² too high on average, and their differences hardly beat predicting none (1.15 against 1.26 J/m²). The work functions of 41 faces, nearly all of elements, were 0.31 eV off, and 0.11 eV too low on average. Works between other compounds, and the distance, are unchecked. About a fifth of the library was added after this comparison: most of its magnets, ordered alloys and semimetals, every crystal of over 24 atoms, and those with Pr, Nd or a noble gas.", "properties": {"work of separation": {"bar": "missed, with an error in a change of 1.18 J/m², against a bar of 0.45 and 1.44 for predicting no change", "least_change_taken_as_resolved": "1.45 J/m²"}, "contact potential": {"bar": "missed, with an error in a change of 0.41 eV, against a bar of 0.30 and 0.82 for predicting no change", "least_change_taken_as_resolved": "0.45 eV"}}}, "warnings": ["Only those faces of Ru₄Si₃ that have small cells were tried, so it may have one of lower energy.", "Nothing tests how far the two crystals would react in time, or whether this interface could be grown. Other faces, endings or oxygen contents can give very different values."], "substrate": {"formula": "Ru4Si3", "space_group": "Pnma", "lattice_lengths_A": [5.172, 4.007, 17.111], "face": "(001)", "cells_in_the_ending": 1, "outer_planes_before_relaxing": "RuSi, RuSi at 1.1 Å, RuSi at 2.4 Å", "on_the_relaxed_bare_face": "each element's outermost atom lies at a depth of 0.0 Å for Si and 0.0 Å for Ru", "bare_work_function_eV": 4.66}, "film": {"formula": "LaS", "space_group": "Fm-3m", "lattice_lengths_A": [5.866, 5.866, 5.866], "face": "(100)", "cells_in_the_ending": 1, "outer_planes_before_relaxing": "LaS, LaS at 2.9 Å", "on_the_relaxed_bare_face": "each element's outermost atom lies at a depth of 0.0 Å for S and 0.3 Å for La", "note": "The lattice lengths are the unstrained crystal's, and the bare levels the strained film's.", "bare_work_function_eV": 2.04}, "fit": "5 cells of LaS(100) on 4 of Ru₄Si₃(001), with [011] along [010], in 82.9 Å² and 152 atoms; the film is strained by −0.2% and −3.4% in the plane and +0.7% along its normal", "values": {"work_of_separation_J_per_m2": 2.46, "shortest_distance_across_A": 2.44, "contact_potential_eV": -2.61}, "standard_errors": {"work_of_separation_J_per_m2": 0.04, "contact_potential_eV": 0.04, "shortest_distance_across_A": 0.02}, "definitions": {"work_of_separation_J_per_m2": "The energy to part the interface into two relaxed slabs, with the film still strained.", "shortest_distance_across_A": "The shortest distance between an atom of the substrate and one of the film.", "contact_potential_eV": "The film's work function less the substrate's, on the bare faces that join.", "standard_errors": "Rough allowances for tied endings, a field in a slab, charge in r²SCAN's bands or a semimetal's gap on the k-mesh. They aren't statistical, and leave out the method's own error."}, "search": ["the learned potential PET-MAD, with D3's dispersion, relaxed 30 placings of 3 pairs of endings, and has a work of separation of 2.52 J/m² for this one", "Ru₄Si₃ ends, before relaxing and in one cell of its face, in RuSi, RuSi at 1.1 Å, RuSi at 2.4 Å", "LaS ends, before relaxing and in one cell of its face, in LaS, LaS at 2.9 Å"], "other_endings": ["in the same DFT with Ru₄Si₃ ending in RuSi, Ru at 1.0 Å, Si at 1.5 Å, Ru at 2.3 Å, which ranks 0.05 J/m² behind: contact potential −2.53 eV and work of separation 2.44 J/m², with a bare work function of 4.58 eV for Ru₄Si₃ and S–Ru nearest across (its joined cell's furthest atom, of La, moved 0.41 Å)", "in the same DFT with Ru₄Si₃ ending in RuSi, RuSi at 1.3 Å, RuSi at 2.4 Å, which ranks 0.12 J/m² behind: contact potential −2.61 eV and work of separation 2.38 J/m², with a bare work function of 4.65 eV for Ru₄Si₃ and S–Ru nearest across (its joined cell's furthest atom, of La, moved 0.56 Å)", "another pair of endings ties with the first, in this ranking or in the potential's alone, so its values could have come first"], "bonding": "shortest distance across 2.44 Å (S–Ru, the film's atom first); contacts within 1.17 times their covalent radii and 0.7 Å of both atoms' shortest: S–Ru 3.6 per nm² at 2.44–2.61 Å, La–Ru 10.9 per nm² at 2.94–3.80 Å, La–Si 14.5 per nm² at 3.05–3.68 Å", "structure": {"cell_A": [[4.007, 0.0, 0.0], [0.0, 20.689, 0.0], [0.0, 0.0, 40.32]], "symbols": "Si Ru Ru Si Ru Ru Si Ru Ru Si Si Ru Ru Si Si Ru Ru Si Ru Ru Si Ru Ru Si Si Ru Ru Si Si Ru Ru Si Ru Ru Si Ru Ru Si Si Ru Ru Si Si Ru Ru Si Ru Ru Si Ru Ru Si Si Ru Ru Si Si Ru Ru Si Ru Ru Si Ru Ru Si Si Ru Ru Si Si Ru Ru Si Ru Ru Si Ru Ru Si Si Ru Ru Si Si Ru Ru Si Ru Ru Si Ru Ru Si Si Ru Ru Si Si Ru Ru Si Ru Ru Si Ru Ru Si Si Ru Ru Si La S La S La S La S La S La S La S La S La S La S La S La S La S La S La S La S La S La S La S La S", "substrate_atoms": 112, "positions_from_the_learned_potential_A": [[1.0, 2.55, 6.55], [1.01, 5.03, 6.65], [3.01, 1.79, 7.47], [3.01, 4.56, 7.93], [1.0, 3.36, 8.8], [1.0, 0.78, 9.22], [3.01, 1.97, 9.93], [3.01, 4.36, 10.43], [1.0, 2.54, 11.42], [1.0, 5.15, 11.48], [3.01, 3.37, 12.67], [3.01, 0.9, 12.74], [1.0, 4.28, 13.75], [1.0, 1.8, 13.82], [3.01, 0.02, 15.02], [3.01, 2.63, 15.07], [1.0, 0.82, 16.05], [1.0, 3.23, 16.49], [3.01, 4.38, 17.28], [3.01, 1.78, 17.75], [1.0, 0.63, 18.57], [1.0, 3.45, 18.91], [3.0, 0.0, 19.92], [3.01, 2.67, 19.96], [1.0, 4.33, 21.28], [1.0, 1.73, 21.08], [3.0, 3.52, 22.37], [3.01, 0.99, 22.06], [1.0, 7.72, 6.55], [1.01, 10.2, 6.65], [3.01, 6.96, 7.47], [3.01, 9.73, 7.93], [1.0, 8.53, 8.8], [1.0, 5.95, 9.22], [3.01, 7.15, 9.93], [3.01, 9.53, 10.43], [1.0, 7.71, 11.42], [1.0, 10.32, 11.48], [3.01, 8.54, 12.67], [3.01, 6.07, 12.74], [1.0, 9.45, 13.75], [1.0, 6.98, 13.82], [3.01, 5.2, 15.02], [3.01, 7.81, 15.07], [1.0, 5.99, 16.05], [1.0, 8.4, 16.49], [3.01, 9.55, 17.28], [3.01, 6.95, 17.76], [1.0, 5.88, 18.63], [1.0, 8.58, 18.96], [3.01, 5.13, 19.94], [3.01, 7.8, 20.0], [1.0, 9.48, 21.28], [1.0, 6.81, 21.17], [3.01, 8.65, 22.35], [3.01, 6.02, 22.12], [1.0, 12.89, 6.55], [1.01, 15.38, 6.65], [3.01, 12.13, 7.47], [3.01, 14.9, 7.93], [1.0, 13.7, 8.8], [1.0, 11.12, 9.22], [3.01, 12.32, 9.93], [3.01, 14.7, 10.43], [1.0, 12.88, 11.42], [1.0, 15.49, 11.48], [3.01, 13.71, 12.67], [3.01, 11.24, 12.74], [1.0, 14.62, 13.75], [1.0, 12.15, 13.82], [3.01, 10.37, 15.02], [3.01, 12.98, 15.07], [1.0, 11.16, 16.05], [1.0, 13.57, 16.49], [3.01, 14.72, 17.28], [3.0, 12.12, 17.74], [1.0, 11.0, 18.61], [1.0, 13.76, 19.02], [3.01, 10.32, 19.97], [3.0, 12.87, 19.94], [1.0, 14.84, 21.22], [1.01, 11.93, 21.32], [3.01, 13.85, 22.08], [3.01, 11.14, 22.27], [1.0, 18.07, 6.55], [1.01, 20.55, 6.65], [3.01, 17.3, 7.47], [3.01, 20.07, 7.93], [1.0, 18.88, 8.8], [1.0, 16.29, 9.22], [3.01, 17.49, 9.93], [3.01, 19.87, 10.43], [1.0, 18.06, 11.42], [1.0, 20.66, 11.48], [3.01, 18.88, 12.67], [3.01, 16.41, 12.74], [1.0, 19.79, 13.75], [1.0, 17.32, 13.82], [3.01, 15.54, 15.02], [3.01, 18.15, 15.07], [1.0, 16.34, 16.05], [1.0, 18.74, 16.49], [3.01, 19.89, 17.28], [3.01, 17.33, 17.74], [1.0, 16.17, 18.53], [1.0, 18.9, 19.02], [3.0, 15.67, 19.92], [3.01, 18.17, 20.08], [1.0, 19.93, 21.29], [1.0, 17.3, 21.4], [3.0, 19.3, 22.47], [3.01, 16.3, 22.26], [3.01, 20.0, 33.51], [1.01, 1.38, 33.77], [1.01, 1.38, 30.69], [3.01, 20.0, 30.69], [3.01, 20.0, 27.75], [1.01, 1.38, 27.63], [1.0, 1.27, 24.32], [3.0, 19.88, 24.87], [3.01, 15.86, 33.51], [1.01, 17.93, 33.77], [1.01, 17.93, 30.69], [3.01, 15.86, 30.69], [3.01, 15.86, 27.83], [1.0, 17.93, 27.69], [1.0, 17.87, 24.48], [3.0, 15.84, 25.04], [3.01, 11.73, 33.51], [1.01, 13.79, 33.77], [1.01, 13.79, 30.69], [3.01, 11.72, 30.69], [3.01, 11.73, 27.84], [1.0, 13.8, 27.7], [1.0, 13.78, 24.23], [3.0, 11.79, 25.07], [3.01, 7.59, 33.51], [1.01, 9.66, 33.77], [1.01, 9.65, 30.69], [3.01, 7.59, 30.69], [3.01, 7.59, 27.73], [1.0, 9.65, 27.67], [1.0, 9.78, 24.46], [3.0, 7.7, 24.79], [3.01, 3.45, 33.51], [1.01, 5.52, 33.77], [1.01, 5.52, 30.69], [3.01, 3.45, 30.69], [3.01, 3.45, 27.71], [1.0, 5.52, 27.61], [1.0, 5.53, 24.37], [3.0, 3.4, 24.82]], "relaxed_positions_A": [[1.0, 2.55, 6.55], [1.01, 5.03, 6.65], [3.01, 1.79, 7.47], [3.01, 4.56, 7.93], [1.0, 3.36, 8.8], [1.0, 0.78, 9.22], [3.01, 1.97, 9.93], [3.01, 4.36, 10.43], [1.0, 2.54, 11.42], [1.0, 5.15, 11.48], [3.01, 3.37, 12.67], [3.01, 0.9, 12.74], [1.0, 4.28, 13.75], [1.0, 1.8, 13.82], [3.01, 0.02, 15.02], [3.01, 2.63, 15.07], [1.0, 0.82, 16.05], [1.0, 3.23, 16.49], [3.01, 4.38, 17.28], [3.01, 1.78, 17.76], [1.0, 0.64, 18.61], [1.0, 3.49, 18.89], [3.01, -0.01, 19.94], [3.01, 2.7, 19.96], [1.0, 4.34, 21.3], [1.0, 1.74, 21.07], [3.01, 3.54, 22.39], [3.01, 1.01, 22.07], [1.0, 7.72, 6.55], [1.01, 10.2, 6.65], [3.01, 6.96, 7.47], [3.01, 9.73, 7.93], [1.0, 8.53, 8.8], [1.0, 5.95, 9.22], [3.01, 7.15, 9.93], [3.01, 9.53, 10.43], [1.0, 7.71, 11.42], [1.0, 10.32, 11.48], [3.01, 8.54, 12.67], [3.01, 6.07, 12.74], [1.0, 9.45, 13.75], [1.0, 6.98, 13.82], [3.01, 5.2, 15.02], [3.01, 7.81, 15.07], [1.0, 5.99, 16.05], [1.0, 8.4, 16.49], [3.01, 9.55, 17.28], [3.01, 6.95, 17.76], [1.0, 5.92, 18.67], [1.0, 8.61, 18.94], [3.01, 5.14, 19.96], [3.01, 7.83, 20.0], [1.0, 9.47, 21.31], [1.0, 6.83, 21.14], [3.01, 8.63, 22.38], [3.01, 6.03, 22.13], [1.0, 12.89, 6.55], [1.01, 15.38, 6.65], [3.01, 12.13, 7.47], [3.01, 14.9, 7.93], [1.0, 13.7, 8.8], [1.0, 11.12, 9.22], [3.01, 12.32, 9.93], [3.01, 14.7, 10.43], [1.0, 12.88, 11.42], [1.0, 15.49, 11.48], [3.01, 13.71, 12.67], [3.01, 11.24, 12.74], [1.0, 14.62, 13.75], [1.0, 12.15, 13.82], [3.01, 10.37, 15.02], [3.01, 12.98, 15.07], [1.0, 11.16, 16.05], [1.0, 13.57, 16.49], [3.01, 14.72, 17.28], [3.01, 12.11, 17.73], [1.0, 11.04, 18.66], [1.0, 13.76, 19.03], [3.01, 10.33, 19.98], [3.01, 12.85, 19.93], [1.0, 14.82, 21.25], [1.0, 11.92, 21.34], [3.01, 13.83, 22.07], [3.01, 11.14, 22.29], [1.0, 18.07, 6.55], [1.01, 20.55, 6.65], [3.01, 17.3, 7.47], [3.01, 20.07, 7.93], [1.0, 18.88, 8.8], [1.0, 16.29, 9.22], [3.01, 17.49, 9.93], [3.01, 19.87, 10.43], [1.0, 18.06, 11.42], [1.0, 20.66, 11.48], [3.01, 18.88, 12.67], [3.01, 16.41, 12.74], [1.0, 19.79, 13.75], [1.0, 17.32, 13.82], [3.01, 15.54, 15.02], [3.01, 18.15, 15.07], [1.0, 16.34, 16.05], [1.0, 18.74, 16.49], [3.01, 19.89, 17.28], [3.01, 17.32, 17.75], [1.0, 16.18, 18.55], [1.0, 18.9, 19.02], [3.01, 15.67, 19.96], [3.01, 18.17, 20.09], [1.0, 19.91, 21.33], [1.0, 17.31, 21.43], [3.01, 19.32, 22.5], [3.01, 16.29, 22.3], [3.01, 20.03, 33.52], [1.0, 1.41, 33.78], [1.0, 1.41, 30.7], [3.01, 20.03, 30.7], [3.01, 20.02, 27.78], [1.0, 1.4, 27.64], [1.0, 1.32, 24.35], [3.01, 19.91, 24.87], [3.01, 15.89, 33.52], [1.0, 17.96, 33.78], [1.0, 17.96, 30.7], [3.01, 15.89, 30.7], [3.01, 15.88, 27.87], [1.0, 17.95, 27.69], [1.0, 17.91, 24.53], [3.01, 15.87, 25.08], [3.01, 11.75, 33.52], [1.0, 13.82, 33.78], [1.0, 13.82, 30.7], [3.01, 11.75, 30.7], [3.01, 11.76, 27.87], [1.0, 13.82, 27.71], [1.0, 13.84, 24.23], [3.01, 11.85, 25.11], [3.01, 7.62, 33.52], [1.0, 9.68, 33.78], [1.0, 9.68, 30.7], [3.01, 7.61, 30.7], [3.01, 7.62, 27.77], [1.0, 9.68, 27.67], [1.0, 9.83, 24.52], [3.01, 7.76, 24.83], [3.01, 3.48, 33.52], [1.0, 5.55, 33.78], [1.0, 5.54, 30.7], [3.01, 3.48, 30.7], [3.01, 3.47, 27.74], [1.0, 5.55, 27.61], [1.0, 5.57, 24.39], [3.01, 3.44, 24.83]], "largest_force_eV_per_A": 0.038}, "run_times": ["structure search with the learned potential PET-MAD and D3 (152 atoms): 242 s on 16 vCPUs (AMD EPYC).", "r²SCAN+rVV10 relaxation of a slab in our DFT code, 7 runs (40 to 152 atoms): 59 to 1,043 s each on 16 vCPUs (Intel Xeon).", "r²SCAN+rVV10 single point of a slab in our DFT code, 7 runs (40 to 152 atoms): 38 to 543 s each on 16 vCPUs (Intel Xeon)."]}